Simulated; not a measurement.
{"formula": "Ba4P3", "space_group": "Pbam", "property": "orbital make-up of the electronic states", "method": {"name": "r²SCAN+rVV10, with Löwdin's projections of the states", "program": "our DFT code", "known_error": "In our tests on 61 crystals, our DFT code and VASP agreed within 0.05 eV on a centre and 1 point on a share nine times in ten, but another choice of orbitals often changes a share by 10 to 60% of itself, and typically moves a centre by 0.1 eV, or by 0.3 for an early metal's d and 0.7 for a metal's p."}, "notes": ["Our DFT code projects the states on free atoms' orbitals, made orthogonal by Löwdin's method, and our own script averages over energy, so counts and shares are approximate.", "A shell's centre is the mean energy of the middle 80% of its filled states, over all its element's atoms, and its marks are the means around their 10% and 90% points. Its count includes its share of the bonds, so a formally empty shell has one too.", "Energies are from the valence-band top, and states are counted down to −17 eV. A shell may have gaps between its marks, so its centre is a mean and needn't be a level. Weight in a distant band can pull a mark far out, and the centre too.", "The shares of the highest filled and the lowest empty state are means over any states that are degenerate with them. Those within 0.3 eV can differ, since a flatter band nearby can outweigh that state.", "The rest of the states lies in shells that aren't named, such as most elements' outer s, or in no orbital, as between the atoms. Most metals' empty p shells aren't projected on, so their neighbours' counts and shares take in part of that weight.", "The empty d shell of Ba is projected on for the shares, and not for the counts.", "The d shell of Ba is wide enough to take in part of the neighbours' states, so its weight in the filled states can be too high.", "These states are calculated without spin–orbit coupling, which would split Ba 5p."], "caution": "The crystal's structure or ground state is in some doubt; see the notes after the results.", "structure": {"cell": {"a": 12.553, "b": 13.217, "c": 11.294}, "sites": [["Ba", "4e", 0, 0, 0.1827], ["Ba", "4g", 0.1068, 0.2934, 0], ["Ba", "4g", 0.2255, 0.5829, 0], ["Ba", "4h", 0.1227, 0.1296, 0.5], ["Ba", "8i", 0.096, 0.7367, 0.2815], ["Ba", "8i", 0.172, 0.4336, 0.3182], ["P", "4f", 0, 0.5, 0.1014], ["P", "4g", 0.1371, 0.8609, 0], ["P", "4h", 0.0333, 0.5792, 0.5], ["P", "4h", 0.1373, 0.887, 0.5], ["P", "8i", 0.1648, 0.1785, 0.236]], "relaxed_in": "r²SCAN+rVV10", "starting_structure": "a calculated one from the Materials Project"}, "values": {"filled_shells": {"Ba 5p": {"electrons_per_atom": 6.0, "centre_eV": -13.19, "lower_mark_eV": -13.7, "upper_mark_eV": -12.5}, "P 3p": {"electrons_per_atom": 4.8, "centre_eV": -1.19, "lower_mark_eV": -3.4, "upper_mark_eV": -0.4}}, "shares_within_0.3_eV_of_the_valence_band_top_percent": {"P 3p": 76, "Ba 5d": 18, "the rest": 6}, "shares_within_0.3_eV_of_the_conduction_band_bottom_percent": {"Ba 5d": 78, "P 3p": 11, "the rest": 10}, "shares_of_the_highest_filled_state_percent": {"P 3p": 81, "Ba 5d": 13, "the rest": 6}, "shares_of_the_lowest_empty_state_percent": {"Ba 5d": 78, "P 3p": 11, "the rest": 10}}, "ground_state": {"method": "r²SCAN+rVV10", "program": "our DFT code", "energy_above_hull_meV_per_atom": 0, "magnetic_order": "none"}, "notes_on_the_results": {"notes": ["The highest energy at which Ba 5p holds most of the states is −12.59 eV, and the next band begins 1.65 eV above that.", "The remaining notes are on the crystal's structure and ground state.", "Learned potentials relaxed some other structures of this formula and put them higher, and DFT didn't calculate them, so one may still be lower.", "At its size, the gap in r²SCAN+rVV10 is typically 20 to 40% too narrow, by our tests, and can be under half the real one."]}, "run_times": {"this_property": ["Our DFT code, r²SCAN+rVV10 single point with density of states, 2 runs (56 atoms, 3×3×3 k-mesh, 5×5×5 k-mesh for the density of states): 6.7 to 6.8 min each on 16 vCPUs (AMD EPYC).", "Of these, the runs added for the analysis of the shells (methods run: r²SCAN+rVV10) used 1.8 vCPU-hours.", "Of these, the runs added for the analysis of the band edges (methods run: r²SCAN+rVV10) used 1.8 vCPU-hours.", "A calculation may also rest on runs that weren't added for it."]}}